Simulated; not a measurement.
{"formula": "Ge2Sb2S5", "space_group": "P-3m1", "property": "lattice thermal conductivity", "of": {"temperature_K": 300}, "method": {"name": "harmonic phonons by finite displacements in r²SCAN+rVV10", "program": "Our DFT code for the forces and phonopy 4.13 for the interpolation, with our own scripts for the force constants and sums", "known_error": "In our tests of r²SCAN, 11 of 136 crystals with a measured structure had an imaginary mode, and in 7 crystals whose lowest mode was at 20i to 73i cm⁻¹, VASP's lay within 9 cm⁻¹ of it."}, "notes": ["The electrons are smeared by 0.15 eV, which weakens any anomaly that comes from the Fermi surface.", "In a metal an imaginary mode can depend on the functional: in our test on a compound without moments, one of about 70i cm⁻¹ in r²SCAN was a real 75 in PBEsol.", "The k-points can move a metal's low modes far: in our tests a denser mesh raised one by half in one metal, and made a large imaginary one real in another.", "The values leave out spin–orbit coupling."], "caution": "The crystal's structure or ground state is in some doubt; see the notes after the results.", "structure": {"cell": {"a": 3.788, "c": 16.532}, "sites": [["Ge", "2c", 0, 0, 0.3415], ["Sb", "2d", "1/3", "2/3", 0.1121], ["S", "1a", 0, 0, 0], ["S", "2d", "1/3", "2/3", 0.4127], ["S", "2d", "1/3", "2/3", 0.7969]], "relaxed_in": "r²SCAN+rVV10", "starting_structure": "a calculated one from the Alexandria database"}, "values": {"conductivity_W_per_m_K": null}, "ground_state": {"method": "r²SCAN+rVV10", "program": "our DFT code", "energy_above_hull_meV_per_atom": 141, "magnetic_order": "none"}, "notes_on_the_results": {"notes": ["No conductivity was calculated, since the Boltzmann equation needs every phonon to be real.", "There are imaginary modes at 2 of the 4 wavevectors that were calculated. The lowest calculated mode is 24i cm⁻¹ at L. It has 87% of its kinetic energy on Sb and 13% on S, and moves the atoms mostly along c. Sb moves furthest. So the crystal, as calculated, would probably distort at 0 K, unless zero-point motion prevents it. Heat can make such a structure stable, which harmonic phonons can't show.", "The remaining notes are on the crystal's structure and ground state.", "The ground state's bands, in r²SCAN+rVV10, touch or overlap only slightly, and that functional can close a real gap."]}, "run_times": {"this_property": ["Our DFT code, r²SCAN+rVV10 single point (9 atoms, 288 k-points): 19 s on 4 vCPUs (AMD EPYC).", "Our DFT code, r²SCAN+rVV10 single point, 63 runs: from 14 s (9 atoms, 288 k-points) to 2.8 min (18 atoms, 512 k-points) on 16 vCPUs (AMD EPYC), summing to 63 min.", "phonopy, phonon spectrum and thermal properties from given force constants (9 atoms): 2 s on 4 vCPUs (AMD EPYC).", "phonopy, phonon density of states from given force constants (9 atoms): 2 s on 4 vCPUs (AMD EPYC).", "Together these used 17 vCPU-hours."]}}